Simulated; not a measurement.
{"material": "amorphous SiO₂/largely crystalline HfO₂ with an oxide layer of 75% Y and 25% W", "family": "dipole layers between amorphous silica and largely crystalline hafnia", "design": {"dopant": "Y", "codopant": "W", "share": 25}, "added_cations_1e14_per_cm2": {"W": 1.81, "Y": 5.44}, "method": "Learned potentials made this structure. NEP89 quenched the two films, and PET-MAD relaxed them, and then, with every mass set to 25 u, melted the middle of the stack at 5000 K, held it at 3200 K for 4.5 ps, cooled it to 1400 K in 9 ps and then to 100 K, and relaxed it. r²SCAN at 500 eV (PAW, Γ point, dipole correction) then relaxed it for up to 12 steps, towards 0.12 eV/Å. Atoms tagged 0 stayed where the potentials put them, and those tagged 2 moved as one body. The undoped stacks' and crystalline oxides' values were calculated beforehand in the DFT code, with the same PAW files. A threshold shift is the vacuum step of a blank, which is the same stack with a layer of HfO₂, less this stack's.", "check_against_measurements": "This method missed its check: for six elements, differences between mean shifts were 0.32 V off, where 0.25 was allowed and predicting no change gives 0.44. That supports a large change's direction, and not its size. The other quantities are unchecked. No measured shift was compared for W. Measured with Y alone, in other stacks: −0.14 V for 0.1 nm of its oxide, and −0.22 V for 0.7 nm (Zheng et al., IEEE Transactions on Electron Devices, 2022).", "limits": "There is no silicon channel, gate metal or fixed charge, and the layer was put at the interface by hand. The potentials have no explicit long-range electrostatics. PET-MAD's energies favour large dipoles more than r²SCAN's do, so it probably exaggerates differences between layers. The slab's free faces can set its gap. The melt's height is fixed by an assumed volume for each oxide, which the added thickness mostly repeats.", "note": "This is one small glass. Its step scatters from glass to glass by 0.6 to 1.2 V, depending on the layer, so only the mean of many is a prediction. A state's shares are as the DFT code divides it among the atoms, and another division would give other shares.", "zero_of_the_shifts": "The blank only adds HfO₂ to HfO₂, which should shift nothing, yet its vacuum step lies 0.26 ± 0.05 V from that of the stack with no layer, for an unknown cause. So the zero of these shifts is unsure by about that much, and those from the blank were mostly more negative than the measured ones.", "threshold_shift_of_all_cells_V": {"mean": -0.401, "standard_error": 0.072, "cells": 128, "mean_from_the_stack_with_no_layer": -0.137}, "r2SCAN": {"vacuum_step_hafnia_less_silica_eV": -1.2, "slab_gap_eV": 3.369, "highest_filled_state_shares": {"O": 0.94, "Si": 0.01, "Hf": 0.04, "Y": 0.01, "W": 0.0}, "lowest_empty_state_shares": {"O": 0.39, "Si": 0.01, "Hf": 0.02, "Y": 0.03, "W": 0.55}, "threshold_shift_V": -0.427, "largest_force_left_eV_per_angstrom": 0.05, "dopants": {"W": {"effective_coordination_number": 4.18, "oxygen_bond_angstrom": 1.815, "share_of_its_oxygens_on_Si": 0.22, "share_of_its_oxygens_on_Hf": 0.33}, "Y": {"effective_coordination_number": 5.61, "oxygen_bond_angstrom": 2.281, "share_of_its_oxygens_on_Si": 0.36, "share_of_its_oxygens_on_Hf": 0.54}}, "Si_O_Si_bridges": 42, "oxygens_on_one_Si": 12, "O_O_bonds": 0}, "structure_from_the_learned_potentials": {"cell_angstrom": [10.5, 10.5, 30.0], "elements": "O O O Si O Si Si Si O O O O O O Si O Si Si O O O O O O Si O Si O O Si Si Si O Si O O O Si Si O O O O O O O O Si O O O Si O Si O O O O O O Si O Si O Si O Si O Si O Si O O O O O O O Hf O O O O O O Hf Hf Hf O Hf O Hf O O Hf O O O O O O O O O O Hf O O Hf O O O O Hf O Hf Hf O O O O Hf O Hf O O Hf O O O Hf Hf O O Hf Hf Hf Hf O Hf Hf O O Hf O O Y W O Y O O O O O O O O Y Y O W Y O O O Y", "tags": "10100011111111100111100011000101010111110011101110101110000000100111000011211211212212221111122212121121122211221111222221211221111121222221222111111111111111111111111", "positions_angstrom": [[7.961, 0.492, 11.214], [4.009, 0.845, 5.947], [10.064, 2.656, 12.534], [4.506, 9.771, 6.062], [3.148, 3.468, 6.414], [2.521, 4.906, 7.011], [3.846, 5.061, 9.923], [8.251, 3.172, 9.259], [5.926, 10.334, 12.741], [0.469, 5.116, 11.356], [5.568, 1.626, 10.838], [7.317, 8.398, 14.062], [0.801, 9.416, 18.822], [9.183, 7.617, 12.423], [6.511, 9.319, 16.798], [4.399, 2.02, 8.307], [7.486, 9.611, 6.253], [5.194, 2.566, 9.6], [2.071, 9.307, 14.872], [4.036, 3.505, 10.25], [9.658, 4.714, 16.201], [7.993, 0.663, 6.112], [10.472, 0.589, 6.497], [8.596, 8.468, 5.839], [6.383, 0.276, 11.222], [7.967, 6.35, 10.13], [9.773, 7.464, 6.395], [3.448, 8.718, 5.351], [9.188, 4.302, 8.524], [5.927, 9.223, 13.935], [3.411, 1.947, 7.01], [8.312, 7.653, 11.107], [0.634, 7.739, 5.506], [0.726, 3.509, 11.613], [2.069, 1.305, 7.668], [6.7, 7.807, 11.435], [2.836, 5.927, 10.786], [8.898, 8.149, 13.952], [9.914, 5.35, 14.7], [9.004, 4.72, 13.475], [2.666, 6.396, 6.303], [0.243, 10.16, 8.892], [9.076, 8.776, 10.18], [4.136, 2.526, 14.247], [1.064, 5.221, 14.656], [9.349, 5.873, 6.322], [5.861, 9.815, 9.991], [1.407, 6.486, 11.317], [0.911, 7.607, 10.185], [8.902, 1.745, 8.39], [6.634, 3.176, 8.995], [9.834, 4.478, 7.036], [5.341, 5.497, 10.465], [8.56, 3.344, 12.65], [0.753, 2.573, 10.333], [1.863, 9.152, 7.191], [10.144, 7.732, 7.972], [6.03, 9.548, 5.48], [9.42, 3.087, 6.231], [0.948, 4.583, 7.185], [9.185, 1.55, 6.79], [3.348, 5.159, 8.368], [6.342, 6.696, 10.256], [7.209, 9.273, 7.816], [2.166, 7.961, 6.077], [7.414, 2.645, 13.491], [10.418, 8.513, 9.318], [4.055, 5.616, 18.498], [1.078, 0.036, 7.552], [4.611, 9.432, 7.66], [5.838, 8.989, 8.614], [5.655, 7.423, 9.003], [2.316, 3.399, 18.549], [3.77, 5.152, 13.779], [1.659, 4.297, 24.597], [8.005, 3.293, 19.608], [8.158, 7.833, 20.826], [4.098, 0.788, 24.647], [1.58, 8.919, 17.015], [0.375, 3.715, 20.873], [1.694, 2.55, 22.64], [0.852, 0.034, 12.466], [1.658, 0.796, 24.593], [6.911, 7.791, 24.598], [0.636, 7.825, 21.038], [5.536, 4.291, 23.124], [0.288, 4.293, 23.121], [8.204, 6.04, 24.221], [2.882, 4.058, 16.093], [6.49, 2.513, 20.582], [10.022, 1.9, 18.442], [4.31, 7.564, 18.304], [3.087, 4.491, 21.005], [4.101, 4.29, 24.648], [5.536, 0.789, 23.125], [9.349, 0.792, 24.649], [3.4, 9.497, 18.008], [1.696, 9.541, 22.639], [9.658, 9.571, 14.17], [9.352, 4.292, 24.647], [3.071, 7.926, 20.095], [7.927, 1.765, 16.651], [9.667, 2.544, 22.831], [4.411, 1.684, 17.023], [8.058, 1.004, 20.823], [8.202, 9.539, 24.223], [9.672, 9.545, 22.834], [4.419, 2.539, 22.834], [7.249, 9.652, 20.348], [6.006, 4.438, 21.054], [6.946, 6.042, 22.638], [9.67, 6.042, 22.828], [5.611, 0.568, 20.804], [4.23, 3.699, 17.685], [5.728, 7.723, 19.993], [9.637, 2.17, 20.293], [8.201, 2.541, 24.224], [4.421, 9.538, 22.831], [6.947, 9.536, 22.64], [6.911, 4.294, 24.594], [1.66, 7.79, 24.591], [9.174, 0.369, 17.384], [1.697, 6.038, 22.635], [2.147, 6.211, 20.582], [2.841, 7.238, 16.683], [4.421, 6.039, 22.831], [0.285, 0.795, 23.124], [2.924, 0.833, 20.105], [0.473, 0.776, 21.026], [0.293, 10.411, 16.293], [1.803, 9.628, 20.473], [2.231, 2.871, 20.43], [9.352, 7.79, 24.644], [8.732, 9.707, 19.052], [0.288, 7.791, 23.119], [5.539, 7.789, 23.124], [2.952, 6.039, 24.22], [2.951, 2.541, 24.222], [4.101, 7.789, 24.648], [6.983, 6.236, 20.408], [2.952, 9.538, 24.222], [6.944, 2.54, 22.641], [6.908, 0.79, 24.594], [4.436, 0.656, 18.686], [8.377, 3.321, 10.904], [1.347, 1.645, 14.615], [1.307, 5.399, 17.114], [2.87, 3.728, 14.236], [6.172, 10.111, 18.281], [8.078, 3.947, 17.496], [6.036, 3.865, 16.7], [5.76, 7.911, 16.992], [0.294, 7.459, 17.14], [8.089, 5.927, 18.839], [4.685, 8.264, 13.87], [4.913, 2.636, 19.33], [9.456, 6.918, 14.817], [1.609, 7.242, 12.682], [2.961, 7.202, 14.308], [10.001, 0.87, 10.875], [8.081, 9.328, 16.592], [0.84, 0.004, 14.264], [9.772, 7.604, 19.144], [5.91, 10.117, 15.413], [2.01, 3.417, 12.618], [0.865, 5.904, 19.185], [6.172, 2.034, 15.274]]}, "structure_after_r2SCAN": {"cell_angstrom": [10.5, 10.5, 30.0], "elements": "O O O Si O Si Si Si O O O O O O Si O Si Si O O O O O O Si O Si O O Si Si Si O Si O O O Si Si O O O O O O O O Si O O O Si O Si O O O O O O Si O Si O Si O Si O Si O Si O O O O O O O Hf O O O O O O Hf Hf Hf O Hf O Hf O O Hf O O O O O O O O O O Hf O O Hf O O O O Hf O Hf Hf O O O O Hf O Hf O O Hf O O O Hf Hf O O Hf Hf Hf Hf O Hf Hf O O Hf O O Y W O Y O O O O O O O O Y Y O W Y O O O Y", "tags": "10100011111111100111100011000101010111110011101110101110000000100111000011211211212212221111122212121121122211221111222221211221111121222221222111111111111111111111111", "positions_angstrom": [[7.969, 0.509, 11.103], [4.009, 0.845, 5.947], [10.14, 2.622, 12.39], [4.506, 9.771, 6.062], [3.148, 3.468, 6.414], [2.521, 4.906, 7.011], [3.893, 5.06, 9.905], [8.255, 3.153, 9.22], [6.011, 10.3, 12.7], [0.552, 5.069, 11.165], [5.564, 1.625, 10.83], [7.467, 8.275, 13.829], [0.795, 9.207, 18.397], [9.299, 7.368, 12.248], [6.626, 8.991, 16.568], [4.399, 2.02, 8.307], [7.486, 9.611, 6.253], [5.206, 2.566, 9.587], [2.27, 9.142, 14.553], [4.047, 3.505, 10.238], [9.763, 4.524, 15.938], [7.993, 0.663, 6.112], [10.472, 0.589, 6.497], [8.596, 8.468, 5.839], [6.402, 0.282, 11.172], [7.999, 6.327, 9.962], [9.773, 7.464, 6.395], [3.448, 8.718, 5.351], [9.188, 4.302, 8.524], [6.042, 9.026, 13.728], [3.411, 1.947, 7.01], [8.379, 7.566, 10.989], [0.634, 7.739, 5.506], [0.76, 3.456, 11.398], [2.069, 1.305, 7.668], [6.786, 7.761, 11.356], [2.935, 5.974, 10.783], [9.047, 8.011, 13.743], [10.011, 5.237, 14.475], [9.026, 4.672, 13.286], [2.666, 6.396, 6.303], [0.243, 10.16, 8.892], [9.124, 8.766, 10.16], [4.303, 2.272, 13.831], [1.143, 5.053, 14.371], [9.349, 5.873, 6.322], [5.837, 9.806, 9.987], [1.443, 6.464, 11.217], [1.001, 7.6, 10.089], [8.902, 1.745, 8.39], [6.638, 3.154, 8.958], [9.834, 4.478, 7.036], [5.412, 5.448, 10.41], [8.615, 3.275, 12.528], [0.675, 2.54, 10.108], [1.863, 9.152, 7.191], [10.144, 7.732, 7.972], [6.03, 9.548, 5.48], [9.42, 3.087, 6.231], [0.948, 4.583, 7.185], [9.185, 1.55, 6.79], [3.348, 5.159, 8.368], [6.392, 6.659, 10.19], [7.209, 9.273, 7.816], [2.166, 7.961, 6.077], [7.533, 2.508, 13.386], [10.464, 8.515, 9.298], [4.06, 5.316, 18.116], [1.078, 0.036, 7.552], [4.611, 9.432, 7.66], [5.838, 8.989, 8.614], [5.655, 7.423, 9.003], [2.305, 3.146, 18.143], [3.885, 4.908, 13.484], [1.607, 3.996, 24.193], [7.99, 2.999, 19.229], [8.162, 7.517, 20.433], [4.046, 0.487, 24.243], [1.678, 8.666, 16.648], [0.335, 3.442, 20.496], [1.642, 2.25, 22.236], [1.002, -0.077, 12.203], [1.606, 0.496, 24.189], [6.859, 7.491, 24.194], [0.604, 7.547, 20.623], [5.484, 3.99, 22.72], [0.235, 3.993, 22.718], [8.152, 5.739, 23.818], [2.983, 3.755, 15.73], [6.469, 2.231, 20.194], [10.091, 1.641, 18.124], [4.34, 7.261, 17.967], [3.048, 4.193, 20.613], [4.049, 3.989, 24.244], [5.483, 0.488, 22.721], [9.296, 0.492, 24.245], [3.459, 9.203, 17.665], [1.644, 9.241, 22.235], [9.808, 9.437, 13.854], [9.299, 3.991, 24.243], [3.038, 7.637, 19.691], [8.017, 1.423, 16.36], [9.615, 2.244, 22.428], [4.472, 1.368, 16.706], [8.018, 0.739, 20.482], [8.15, 9.239, 23.819], [9.62, 9.244, 22.43], [4.367, 2.239, 22.43], [7.269, 9.363, 20.005], [5.988, 4.144, 20.656], [6.894, 5.742, 22.234], [9.618, 5.742, 22.424], [5.578, 0.268, 20.414], [4.273, 3.382, 17.338], [5.708, 7.417, 19.687], [9.604, 1.896, 19.949], [8.149, 2.241, 23.82], [4.368, 9.238, 22.427], [6.895, 9.236, 22.236], [6.858, 3.993, 24.19], [1.608, 7.49, 24.187], [9.299, 0.078, 17.088], [1.644, 5.738, 22.231], [2.113, 5.927, 20.203], [2.957, 6.984, 16.309], [4.369, 5.739, 22.427], [0.232, 0.495, 22.72], [2.886, 0.537, 19.714], [0.43, 0.472, 20.635], [0.428, 10.217, 15.947], [1.748, 9.35, 20.08], [2.201, 2.588, 20.011], [9.3, 7.489, 24.24], [8.792, 9.463, 18.774], [0.235, 7.49, 22.715], [5.487, 7.488, 22.72], [2.899, 5.738, 23.816], [2.898, 2.24, 23.819], [4.048, 7.488, 24.244], [6.991, 5.938, 20.031], [2.9, 9.238, 23.818], [6.892, 2.239, 22.237], [6.855, 0.49, 24.19], [4.463, 0.34, 18.385], [8.371, 3.318, 10.846], [1.594, 1.486, 14.327], [1.419, 5.103, 16.776], [3.016, 3.441, 13.894], [6.238, 9.796, 18.011], [8.159, 3.662, 17.137], [6.099, 3.532, 16.412], [5.878, 7.58, 16.738], [0.435, 7.197, 16.795], [8.099, 5.625, 18.459], [4.835, 8.041, 13.554], [4.83, 2.343, 19.022], [9.562, 6.798, 14.65], [1.572, 7.197, 12.601], [3.119, 6.956, 14.018], [10.015, 0.83, 10.789], [8.204, 8.982, 16.367], [1.032, -0.153, 13.996], [9.763, 7.308, 18.714], [5.991, 9.814, 15.243], [2.103, 3.255, 12.291], [0.846, 5.602, 18.816], [6.241, 1.701, 15.005]]}, "run_times": ["melt and quench of 2 cells with the learned potential PET-MAD, 64 runs (167 atoms): 2,083 to 6,681 s each on 4 vCPUs (AMD EPYC, Intel Xeon).", "r²SCAN relaxation, 128 runs (167 atoms): 107 to 625 s each on 16 vCPUs (AMD EPYC, Intel Xeon).", "HSE06 single point, 4 runs (167 atoms): 434 to 575 s each on 16 vCPUs (AMD EPYC)."]}